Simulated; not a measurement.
{"formula": "CuHg2GaTe4", "space_group": "I-4", "property": "electric field gradients and quadrupole couplings", "method": {"name": "r²SCAN+rVV10", "program": "dft", "known_error": "These runs use's own PAW data, which differ from the ground state's."}, "notes": ["The gradients are for atoms at rest. Vzz is the tensor's principal value of largest size. A coupling is the size of eQVzz/h, for the isotope's tabulated quadrupole moment Q (Stone, IAEA, INDC(NDS)-0833, 2021). A site's number counts its element's sites in the structure's order.", "Spin–orbit coupling is left out, which can move the gradients at and beside Hg and Te. In our tests it moved some heavy elements' by next to nothing, and Bi's in Bi₂Se₃ by over half.", "The remaining notes are on the crystal's structure and ground state.", "r²SCAN+rVV10 puts Cu's and Ag's filled d levels too high, so such a compound's gap is typically 0.6 to 1.1 eV too narrow, and can close."], "caution": "Some of these results are doubtful; see the notes after them.", "structure": {"cell": {"a": 6.289, "c": 12.348}, "sites": [["Cu", "2a", 0, 0, 0], ["Hg", "2b", 0, 0, 0.5], ["Hg", "2c", 0, 0.5, 0.25], ["Ga", "2d", 0, 0.5, 0.75], ["Te", "8g", 0.2179, 0.2454, 0.8784]], "relaxed_in": "r²SCAN+rVV10", "starting_structure": "a calculated one from the Alexandria database"}, "values": {"sites": {"Cu": {"Vzz_1e21_V_per_m2": -0.47, "asymmetry": 0.0, "isotope": "63Cu", "quadrupole_coupling_size_MHz": 2.5, "highest_NQR_line_MHz": 1.25}, "Hg1": {"Vzz_1e21_V_per_m2": 3.07, "asymmetry": 0.0, "Vzz_axis": "along c", "isotope": "201Hg", "quadrupole_coupling_size_MHz": 28.8, "highest_NQR_line_MHz": 14.4}, "Hg2": {"Vzz_1e21_V_per_m2": 5.33, "asymmetry": 0.0, "Vzz_axis": "along c", "isotope": "201Hg", "quadrupole_coupling_size_MHz": 49.9, "highest_NQR_line_MHz": 24.9}, "Ga": {"Vzz_1e21_V_per_m2": -0.53, "asymmetry": 0.0, "isotope": "69Ga", "quadrupole_coupling_size_MHz": 2.17, "highest_NQR_line_MHz": 1.09}, "Te": {"Vzz_1e21_V_per_m2": -17.3, "asymmetry": 0.96}}}, "ground_state": {"method": "r²SCAN+rVV10", "program": "dft", "energy_above_hull_meV_per_atom": 0, "magnetic_order": "none"}, "notes_on_the_results": {"notes": ["We haven't compared a gradient at Hg1 and Hg2 with measurement, so the known error doesn't cover it.", "Where the asymmetry is near 1, Vzz's sign and axis say little."]}, "run_times": {"this_property": ["r²SCAN+rVV10 single point with electric field gradients (8 atoms, 1,944 k-points): 26 s on 16 vCPUs (Intel Xeon).", "r²SCAN+rVV10 single point with electric field gradients on a coarser k-mesh as a check (8 atoms, 800 k-points): 80 s on 4 vCPUs (Intel Xeon).", "Together these used 12 vCPU-minutes."]}}